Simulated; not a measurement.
{"formula": "Zr4CuZn", "space_group": "I422", "property": "orbital make-up of the electronic states", "method": {"name": "r²SCAN, with Löwdin's projections of the states", "program": "our DFT code", "known_error": "In our tests on 61 crystals, our DFT code and VASP agreed within 0.05 eV on a centre and 1 point on a share nine times in ten, but another choice of orbitals often changes a share by 10 to 60% of itself, and typically moves a centre by 0.1 eV, or by 0.3 for an early metal's d and 0.7 for a metal's p."}, "notes": ["Our DFT code projects the states on free atoms' orbitals, made orthogonal by Löwdin's method, and our own script averages over energy, so counts and shares are approximate.", "A shell's centre is the mean energy of the middle 80% of its filled states, over all its element's atoms, and its marks are the means around their 10% and 90% points. Its count includes its share of the bonds, so a formally empty shell has one too.", "In our tests against measurement (in arXiv:1505.05245 and arXiv:2007.11150), r²SCAN put the d states of Zn and Cd 1.6 to 3.2 eV too high.", "Energies are from the Fermi level, and states are counted down to −12 eV, or −17 for Zr 4d and Zn 3d. A shell may have gaps between its marks, so its centre is a mean and needn't be a level. Weight in a distant band can pull a mark far out, and the centre too.", "Densities of states are of both spins, and are converged to about 5%, except beside narrow peaks and in dips. Those at the Fermi level are averaged over about 0.1 eV, so beside a steep edge they take in its tail.", "The rest of the states lies in shells that aren't named, such as most elements' outer s, or in no orbital, as between the atoms. Most metals' empty p shells aren't projected on, so their neighbours' counts and shares take in part of that weight."], "structure": {"cell": {"a": 6.939, "c": 4.862}, "sites": [["Zr", "8j", 0.3459, 0.8459, 0.25], ["Cu", "2a", 0, 0, 0], ["Zn", "2b", 0, 0, 0.5]], "relaxed_in": "r²SCAN", "starting_structure": "a calculated one from the Alexandria database"}, "values": {"filled_shells": {"Zr 4d": {"electrons_per_atom": 3.2, "centre_eV": -1.25, "lower_mark_eV": -3.6, "upper_mark_eV": -0.2}, "Cu 3d": {"electrons_per_atom": 9.7, "centre_eV": -3.4, "lower_mark_eV": -3.7, "upper_mark_eV": -2.6}, "Zn 3d": {"electrons_per_atom": 9.9, "centre_eV": -7.24, "lower_mark_eV": -7.4, "upper_mark_eV": -7.2}}, "states_at_the_fermi_level_per_eV_per_atom": 1.2, "mean_states_per_eV_per_atom_in_ranges_from_the_fermi_level": {"−1.5 to 0 eV": 1.19, "−0.3 to 0 eV": 1.4, "0 to 0.3 eV": 0.85, "0 to 1.5 eV": 0.84}, "shares_at_the_fermi_level_percent": {"Zr 4d": 77, "Cu 3d": 2, "the rest": 20}, "states_at_the_fermi_level_per_eV_per_atom_of_its_element": {"Zr 4d": 1.39, "Cu 3d": 0.18, "Zn 3d": 0.027}}, "ground_state": {"method": "r²SCAN", "program": "our DFT code", "energy_above_hull_meV_per_atom": 18, "magnetic_order": "none"}, "notes_on_the_results": {"notes": ["Within 1.5 eV of the Fermi level the density of states, per eV and atom and averaged over about 0.1 eV, is highest (1.43) at −0.15 eV. It stays above half of that from −1.43 to +0.42 eV. Within 1.5 eV of the Fermi level it is lowest (0.44) at +0.70 eV.", "The remaining notes are on the crystal's structure and ground state.", "Another structure of this formula, one from OQMD in space group P4/mmm, lies 7 meV per atom below the crystal."]}, "run_times": {"this_property": ["Our DFT code, r²SCAN single point with density of states (6 atoms, 9×9×9 k-mesh, 17×17×17 k-mesh for the density of states): 31 s on 16 vCPUs (AMD EPYC)."]}}